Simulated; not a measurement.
{"formula": "NaPuMoO4(SO4)", "space_group": "I-4", "property": "relaxed structure and formation energy", "method": {"name": "r²SCAN+U (U = 1 eV on Pu and 2.7 eV on Mo)", "program": "dft", "known_error": "On 18 oxides and halides of Np and Pu in our tests, each left out of the fit of its elements' energies, it missed measured formation enthalpies by 0.04 eV per atom on average, but, partly against estimated enthalpies, it put some halides 0.05 to 0.27 too low."}, "notes": ["A learned potential took the relaxation's first steps, and DFT finished it. No distortion of lower symmetry was looked for, except any that an order of spins or orbitals brings, so the crystal may be unstable against one.", "The values with spin–orbit coupling rest on a further run, with no atom moved and the spins started along c. All the others leave it out.", "The hull is built from a list of measured and predicted phases of these elements, in the same method. Most of those were relaxed by a learned potential and then loosely by DFT, which in a few left the potential's cell as it was.", "The energies of the metals with a U, and of O₂, F₂ and Cl₂, each have a shift that is fitted to measured formation enthalpies.", "The density takes Pu's mass number as 244.", "A label such as O1 counts that element's sites, in the structure's order.", "Our list of phases has no other structure of this formula, so none was compared.", "The moments on plutonium are the spins alone, without the orbital moment, which opposes the spin and is usually as large or larger. The real moments on plutonium, and their order, may be quite different, or they may vanish. With five 5f electrons plutonium's real moment is about 1 μB at most, and with six it is zero, so a larger spin here doesn't mean a larger real moment.", "Plutonium has no stable isotope, so this crystal is radioactive.", "The formation energy isn't corrected for spin–orbit coupling.", "In our tests on NpO₂ and PuO₂, the gap in r²SCAN+U was 0.9 to 1.4 eV too narrow (against the measured gaps in McCleskey et al., J. Appl. Phys. 113, 013515, 2013).", "With spin–orbit coupling a gap in r²SCAN+U is usually too narrow, so it needn't be nearer the real one than the gap without.", "r²SCAN+U can choose the wrong magnetic order, or give one to a crystal that really has none."], "caution": "Some of these results are doubtful; see the notes after them.", "values": {"formation_energy_eV_per_atom": -2.332, "energy_above_hull_meV_per_atom": 0, "band_gap_eV": 1.34, "gap_is_direct": true, "least_direct_gap_eV": 1.34, "density_g_per_cm3": 5.66, "volume_Å3_per_atom": 12.79, "magnetic_order": "ferromagnetic", "kind_of_order_is_decided_in_this_method": false, "net_moment_μB_per_formula_unit": 5.0, "band_gap_with_spin_orbit_eV": 1.22, "dimensions_of_bonding": 3, "is_polar": false, "nearest_neighbours_Å": {"S–O": 1.49, "Mo–O": 1.77, "Pu–O": 2.39, "Na–O": 2.48}, "neighbours": {"Na": "8 O (4 at 2.48 and 4 at 2.67 Å) [NaO₈ triangular dodecahedron]", "Pu": "8 O (4 at 2.39 and 4 at 2.57 Å) [PuO₈ triangular dodecahedron]", "Mo": "4 O at 1.77 Å [MoO₄ tetrahedron]", "S": "4 O at 1.49 Å", "O1": "1 Mo at 1.77 Å, 1 Pu at 2.39 Å and 1 Na at 2.48 Å", "O2": "1 S at 1.49 Å, 1 Pu at 2.57 Å and 1 Na at 2.67 Å"}, "shortest_distances_of_other_pairs_Å": {"Na–Mo": 3.62, "Na–Pu": 3.89, "Pu–Mo": 3.89}, "lowest_mixture_of_other_formulas": [{"formula": "Na2SO4", "space_group": "Fddd", "share_of_atoms": 0.292, "formation_energy_eV_per_atom": -2.054, "structure_is_from": "the Materials Project"}, {"formula": "Mo9O26", "space_group": "P2/c", "share_of_atoms": 0.243, "formation_energy_eV_per_atom": -1.916, "structure_is_from": "the Materials Project"}, {"formula": "Pu2(SO4)3", "space_group": "C2/c", "share_of_atoms": 0.236, "formation_energy_eV_per_atom": -2.27, "structure_is_by_analogy": true}, {"formula": "PuO2", "space_group": "Fm-3m", "share_of_atoms": 0.167, "formation_energy_eV_per_atom": -3.613, "structure_is_from": "the Materials Project"}, {"formula": "MoO2", "space_group": "P4_2/mnm", "share_of_atoms": 0.062, "formation_energy_eV_per_atom": -2.052, "structure_is_from": "the Materials Project"}], "energy_above_that_mixture_meV_per_atom": -1}, "structure": {"cell": {"a": 5.125, "c": 11.687}, "sites": [["Na", "2a", 0, 0, 0], ["Pu", "2c", 0, 0.5, 0.25], ["Mo", "2b", 0, 0, 0.5], ["S", "2d", 0, 0.5, 0.75], ["O", "8g", 0.1264, 0.2598, 0.4167], ["O", "8g", 0.1296, 0.7023, 0.8213]], "relaxed_in": "r²SCAN+U (U = 1 eV on Pu and 2.7 eV on Mo)", "before_relaxation": {"source": "a calculated one from the Open Quantum Materials Database", "space_group": "I-4", "cell": {"a": 5.091, "c": 11.587}, "sites": [["Na", "2a", 0, 0, 0], ["Pu", "2c", 0, 0.5, 0.25], ["Mo", "2b", 0, 0, 0.5], ["S", "2d", 0, 0.5, 0.75], ["O", "8g", 0.1334, 0.2636, 0.4163], ["O", "8g", 0.1335, 0.7027, 0.8223]]}}, "notes_on_the_results": {"notes": ["The lowest orders that were compared lie within 1 meV per magnetic atom of each other, so in this method the crystal would order only below about 10 K, if at all, unless other pairs of spins couple more strongly.", "Through its 8 O, Na shares edges with 4 Pu, and corners with 4 Mo and 4 S. Through its 8 O, Pu shares edges with 4 Na, and corners with 4 Mo and 4 S. Through its 4 O, Mo shares corners with 4 Na and 4 Pu. Through its 4 O, S shares corners with 4 Na and 4 Pu.", "The formation energy is relative to bcc Na, Pu's fitted energy, Mo's fitted energy, orthorhombic S₈ and O₂'s fitted energy.", "The magnetic order is undecided, since the lowest states are too close to rank with confidence.", "The gap depends on the order: in r²SCAN+U and on the same k-points, another state, with opposed spins and no net moment, has a gap that is 0.15 eV wider.", "An order of the f orbitals strains the crystal by up to 0.4% and shifts atoms by up to 0.02 Å, which is averaged out in the structure that is given.", "Occupations of the f and d shells' natural orbitals, out of 1 for each spin, with U = 2.7 eV on Mo and 1 eV on Pu: Pu, majority 0.99 × 4, 0.98, 0.04 × 2 and minority 0.03 × 3, 0.02, 0.01 × 3; Mo, majority 0.41, 0.40 × 2, 0.39 × 2 and minority 0.40, 0.39 × 2, 0.38 × 2. These 5f orbitals are found without spin–orbit coupling, which would mix them, so the real states are combinations of them.", "The electrons with a U may settle in several states, and this is the lowest that a search found in this cell. The orbitals with a U have less symmetry than the starting structure, and the atoms were free to follow.", "The band gap is direct, at Γ. Both edges of the gap belong to the majority spin."]}, "run_times": {"relaxation_and_ground_state": ["The learned potential PET-OMat, first guess at the structure, which DFT may not use (12 atoms): 10 s on 4 vCPUs (AMD EPYC).", "r²SCAN+U single point, 16 runs (spin-polarised): from 18 s (12 atoms, 32 k-points, light settings) to 2.5 min (12 atoms, 75 k-points) on 4 vCPUs, summing to 20 min.", "r²SCAN+U single point, 3 runs (24 atoms, spin-polarised): from 34 s (36 k-points, light settings) to 3.3 min (128 k-points) on 16 vCPUs (Intel Xeon), summing to 4.5 min.", "r²SCAN+U search for the lowest filling of the orbitals, 3 runs (12 atoms, 16 k-points, spin-polarised, light settings): 19 s to 2.2 min each on 4 vCPUs, summing to 3.4 min.", "r²SCAN+U relaxation, 4 runs (12 atoms, spin-polarised): from 85 s (75 k-points, 3 steps) to 4.5 min (256 k-points, 2 steps) on 16 vCPUs (Intel Xeon), summing to 11 min.", "r²SCAN+U single point with band energies, 2 runs (12 atoms, 256 k-points, spin-polarised): 53 s (bands at 124 k-points) and 80 s (bands at 27 k-points) on 16 vCPUs.", "r²SCAN+U single point with band energies (12 atoms, 36 k-points, bands at 16 k-points, spin-polarised): 37 s on 4 vCPUs (AMD EPYC).", "r²SCAN+U+SOC single point with band energies, 2 runs (12 atoms, 36 k-points): 2.7 min (bands at 16 k-points) and 5.3 min (with a search for the band edges over many further k-points) on 16 vCPUs (Intel Xeon).", "Together these used 8.4 vCPU-hours."]}}